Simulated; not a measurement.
{"formula": "KAuH2", "space_group": "Pnma", "property": "refractive index and optical absorption", "method": {"name": "r²SCAN by independent particles, moved to HSE06's gap, without excitons, local fields, phonons or spin–orbit coupling", "program": "dft", "known_error": "In our tests on 54 crystals with direct gaps over 1.2 eV, it missed the refractive index measured below the gap by 3% on average, while Abbe numbers were about a quarter too high, and absorption near the edge was often only half the measured."}, "notes": ["If p, d or f levels of Au form a band edge, spin–orbit coupling mixes them, which can shrink the spread between polarisations.", "The onsets share the error of HSE06's gap. In our tests on 150 semiconductors to which it gave 1 to 4 eV, HSE06 missed the measured gap by 0.3 eV on average, and was up to about 1 eV too narrow in ionic ones.", "Coordinates of k are in the reciprocal axes of the conventional cell.", "The remaining notes are on the crystal's structure and ground state.", "The gap in r²SCAN is typically 20 to 30% too narrow, by our tests.", "With spin–orbit coupling a gap in r²SCAN is usually too narrow, so it needn't be nearer the real one than the gap without."], "caution": "Some of these results are doubtful; see the notes after them.", "structure": {"cell": {"a": 12.367, "b": 4.555, "c": 5.536}, "sites": [["K", "4c", 0.1383, 0.25, 0.021], ["Au", "4c", 0.4101, 0.25, 0.986], ["H", "4c", 0.3536, 0.25, 0.2547], ["H", "4c", 0.4545, 0.25, 0.7082]], "relaxed_in": "r²SCAN", "starting_structure": "a calculated one from the Open Quantum Materials Database"}, "values": {"refractive_index_at_long_wavelengths": 1.97, "electronic_permittivity": 3.89, "refractive_index_at_589_nm": 2.08, "refractive_index_at_589_nm_by_polarisation": {"along a": 2.09, "along b": 2.19, "along c": 1.96}, "birefringence_at_long_wavelengths": 0.136, "birefringence_at_589_nm": 0.231, "abbe_number": 11, "onset_of_direct_absorption_at_1_per_μm_eV": 3.43, "onset_above_band_gap_eV": 0.39, "onset_of_direct_absorption_at_10_per_μm_eV": 3.54, "direct_absorption_at_589_nm_per_μm": 0, "efficiency_of_an_ideal_solar_cell_0.5_μm_thick_by_direct_absorption_percent": 1.4}, "ground_state": {"method": "r²SCAN", "program": "dft", "energy_above_hull_meV_per_atom": 22, "magnetic_order": "none"}, "notes_on_the_results": {"notes": ["Every transition is moved up by 0.53 eV, which makes the least direct gap 3.43 eV, as in HSE06. The band gap in HSE06 is 3.04 eV, and without phonons nothing is absorbed between the two.", "The transition across r²SCAN's least direct gap, at a point near k = (0, 0.37, 0), is allowed: its Kane energy 2|p|²/m is 2.41 eV, as a mean over polarisations (0.00 along a, 7.2 along b and 0.00 along c).", "Some polarisation reaches 1 per μm at 3.43 eV, and at 4.00 eV all of them do, a spread of 0.57 eV. By axis, it is first reached at 3.55 eV along a, 3.43 eV along b and 4.00 eV along c.", "Up to 10 eV, the mean ε₂, smoothed by 0.1 eV, has peaks of 6.2 at 4.6 eV and 3.7 at 7.2 eV.", "Sunlight (AM1.5G) offers 1.7 mA/cm² above the band gap of 3.04 eV, of which a film 500 nm thick on a mirror, with no reflection at its front, absorbs 0.5 by direct transitions. With only the radiative loss of a perfect absorber with that gap, a film's efficiency would be 1.4%. With so indirect a gap a real film also absorbs with a phonon's help, as silicon does, and could be far more efficient.", "Spin–orbit coupling, which is left out, narrows the least direct gap by 0.16 eV, and may move the onsets by as much.", "The remaining notes are on the crystal's structure and ground state.", "The crystal lies 22 meV per atom above another structure of this formula, one from our own calculations in space group I4/mcm."]}, "run_times": {"this_property": ["HSE06 single point with band energies (16 atoms, 40 k-points, bands at 3 k-points): 9 s on 16 vCPUs (AMD EPYC).", "r²SCAN single point with independent-particle optics (16 atoms, 60 k-points, 30-point k-mesh for the optics, 121 bands, k·p interpolation between the k-points): 77 s on 4 vCPUs (Intel Xeon).", "r²SCAN single point with independent-particle optics (16 atoms, 60 k-points, 1 k-point for the optics, 29 empty bands): 23 s on 4 vCPUs (Intel Xeon).", "Together these used 9.1 vCPU-minutes."]}}